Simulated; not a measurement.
{"material": "amorphous Al₇₄Hf₁₆Lu₁₀ oxide", "nominal_atomic_percent": {"Al": 28.68, "Hf": 6.2, "Lu": 3.88, "O": 61.24}, "how_its_cells_were_made": "The learned potential PET-MAD-S 1.6 cooled 6 melts of about 99 atoms (starting temperature 3100 to 3400 K) at 69 to 76 K/ps, with its pressure corrected to DFT's, to 45% of their starting temperature, and then to 300 K in a few ps. VASP, in r²SCAN+rVV10 without spin, then relaxed each glass's atoms and volume at 0 K. Springs kept the hot anions from pairing. So fast a quench leaves more disorder than a real glass has, and the composition may really crystallise or unmix.", "cells": 6, "density": {"method": "The volume that VASP's r²SCAN+rVV10 gave after the learned potential's quench.", "known_error": "It was 4% from the measured density (root mean square) in 45 oxide glasses and dense films.", "g_per_cm3": 5.12}, "thermal_conductivity": {"method": "Calculated by the harmonic theory of Allen and Feldman, in r²SCAN+rVV10 without spin, by our plane-wave PAW DFT code. That relaxed each cell's atoms again at its volume, to 0.003 eV/Å, and found its force constants by perturbation theory, at 500 eV and Γ. They were interpolated to 4×4×4 wavevectors, with the long-ranged forces of the Born charges. A mode's diffusivity sums its couplings to the others by the heat flux, and we gave that sum's delta function a Gaussian's standard deviation of 1.4 to 1.5 meV, which is four spacings of the lower half of the modes. The modes have Bose–Einstein statistics, and the structure is frozen at every temperature. Anharmonicity, the long free paths of sound waves, any electrons' heat and a film's interfaces are left out.", "known_error": "It usually reads low, and it failed its check on films. For about 55 bulk oxide glasses at room temperature, it gave a median 0.8 of the measured value, and 0.65 to 1.1 for eight in ten. About a quarter of those were measured as diffusivities, which we multiplied by our own heat capacities. For 19 oxide and nitride films the median was 0.8 too, but that range was 0.5 to 1.6, and it predicted the changes between one laboratory's films no better than assuming none. In–Zn and In–Ga–Zn oxides read 0.45 to 0.75, and no oxide of Hf or Zr could be checked. Other temperatures are nearly unchecked, and the cold values can be much lower still, as Si₃N₄'s was at 100 K.", "numerical_tests": "In tests on three to fourteen oxide cells each, other k-points, a higher cutoff or HSE06 moved the value at 300 K by under 2%. Twice the atoms moved Al₂O₃'s by 2%, and SiO₂'s by −1 ± 8%. VASP's force constants, with our own sum, agreed within 3% in two cells.", "at_300_k_w_per_m_k": 1.03, "its_standard_error_over_the_cells": 0.01, "by_cell_at_300_k_w_per_m_k": {"1": 1.01, "2": 1.01, "3": 1.03, "4": 1.02, "5": 1.02, "6": 1.08}, "thermal_diffusivity_at_300_k_mm2_per_s": 0.42, "by_temperature_w_per_m_k": {"100 K": 0.396, "150 K": 0.619, "200 K": 0.795, "250 K": 0.928, "300 K": 1.03, "400 K": 1.15, "500 K": 1.23, "600 K": 1.27}}, "minimum_thermal_conductivity": {"method": "Cahill and Pohl's formula, for comparison, with the speeds of sound from Voigt's averages of VASP's r²SCAN+rVV10 elastic constants. For those a learned potential proposed how the ions follow a strain.", "known_error": "For about 75 oxides and nitrides, the value at 300 K was a median 1.0 times the measured one, and 0.7 to 1.6 for eight in ten. Such cells' Young's moduli average about a fifth under the measured ones, so the speeds are probably a tenth low.", "longitudinal_and_transverse_speeds_km_per_s": [6.11, 3.26], "at_300_k_w_per_m_k": 1.2, "at_high_temperature_w_per_m_k": 1.4}, "thermodynamics": {"method": "Our harmonic sums over the same r²SCAN+rVV10 modes of our DFT code, at constant volume.", "known_error": "They weren't checked against measurements. They leave out anharmonicity, expansion, the glass transition and the configurational entropy.", "heat_capacity_j_per_g_k": {"100 K": 0.159, "150 K": 0.262, "200 K": 0.35, "250 K": 0.422, "300 K": 0.478, "400 K": 0.554, "500 K": 0.599, "600 K": 0.628}, "vibrational_entropy_at_300_k_j_per_k_and_mole_of_atoms": 15.5, "zero_point_energy_mev_per_atom": 83.7}, "vibrations": {"method": "Our sums over the same harmonic r²SCAN+rVV10 modes and Allen–Feldman diffusivities of our DFT code, with the cells pooled. A participation ratio is 1 where all atoms share a mode's energy equally.", "known_error": "They weren't checked against measurements. In four cells of various glasses, VASP's wavenumbers agreed within about 5 cm⁻¹ (root mean square). So small a cell describes the lowest band poorly, and overstates a localised mode's participation ratio.", "columns": ["per cent of the modes", "their mean diffusivity in mm²/s", "per cent of the conductivity at 300 K", "their mean participation ratio at Γ", "per cent of the infrared intensity at Γ, by the Born charges of every cell"], "by_wavenumber_per_cm": {"0 to 100": [5.5, 0.616, 11.8, 0.13, 0.8], "100 to 200": [12.5, 0.44, 18.4, 0.3, 2.9], "200 to 300": [14.2, 0.474, 20.9, 0.46, 7.8], "300 to 400": [14.3, 0.456, 18.2, 0.46, 11.7], "400 to 500": [13.1, 0.396, 12.6, 0.42, 14.5], "500 to 600": [11.5, 0.352, 8.3, 0.39, 17.1], "600 to 700": [10.1, 0.285, 4.8, 0.33, 18.3], "700 to 800": [8.8, 0.252, 2.9, 0.26, 14.8], "800 to 900": [7.1, 0.249, 1.8, 0.21, 8.6], "900 to 1000": [2.7, 0.167, 0.4, 0.08, 3.3], "1000 to 1100": [0.2, 0.057, 0.0, 0.02, 0.3], "1100 to 1200": [0.1, 0.018, 0.0, 0.02, 0.2]}}, "dielectric_response": {"method": "Perturbation theory in r²SCAN+rVV10 by our DFT code, on a shifted 2×2×2 mesh, with the ions' part from the harmonic modes at Γ. One soft mode can dominate that part in a cell, so these are medians over every cell.", "known_error": "These weren't themselves checked against measurements. In 356 oxide cells both constants were a median 2% above those of a method in VASP, whose static constant erred by about 25% against measured oxides. That one was 1.6 to 1.8 times too high for five of nine films with much La or Zr, and only 0.4 to 0.6 of the four highest measured constants, those of Nb₂O₅, SrTa₂O₆, LaLuO₃ and a bismuth borate.", "electronic_dielectric_constant": 3.18, "static_dielectric_constant": 10.9, "mean_born_charges_e": {"Al": 2.82, "Hf": 4.53, "Lu": 3.54, "O": -2.0}}, "run_times": ["r²SCAN+rVV10 relaxation, perturbation theory with a field and Allen–Feldman sums in our DFT code, 6 runs (98 to 103 atoms): 362 to 454 s each on 16 vCPUs (AMD EPYC)."]}